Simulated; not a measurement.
{"formula": "Rb3Ag2PdCl9", "space_group": "P-3m1", "property": "plasma frequency and Fermi velocity", "method": {"name": "r²SCAN+rVV10", "program": "The DFT code and BoltzTraP2 26.3.1", "known_error": "In our tests on 28 metals, its plasma frequencies missed the measured ones by 13% in the median and were mostly too high, most of all in the magnets Fe and FeSn, at 1.7 and 2.6 times the measured."}, "notes": ["BoltzTraP2 interpolated the bands from 423 irreducible k-points. The sums over the Fermi surface are at 300 K, without spin–orbit coupling. The plasma frequency is Drude's, unscreened. All electrons are taken to have one mean free path λ, which isn't calculated. Correlations that make electrons heavier are left out.", "The remaining notes are on the crystal's structure and ground state.", "r²SCAN+rVV10 puts Cu's and Ag's filled d levels too high, so such a compound's gap is typically 1 to 2 eV too narrow, and can close."], "caution": "Some of these results are doubtful; see the notes after them.", "values": {"plasma_frequency_eV": 1.43, "rms_fermi_velocity_1e5_m_per_s": 3.29, "resistivity_times_mean_free_path_1e-16_ohm_m2": 82.6, "lowest_plasma_frequency_eV": 1.42, "highest_plasma_frequency_eV": 1.45, "resistivity_times_mean_free_path_along_best_axis_1e-16_ohm_m2": 78.4, "resistivity_times_mean_free_path_along_worst_axis_1e-16_ohm_m2": 84.9}, "structure": {"cell": {"a": 7.112, "c": 8.658}, "sites": [["Rb", "1a", 0, 0, 0], ["Rb", "2d", "1/3", "2/3", 0.3205], ["Ag", "2d", "1/3", "2/3", 0.8268], ["Pd", "1b", 0, 0, 0.5], ["Cl", "3e", 0.5, 0, 0], ["Cl", "6i", 0.16, 0.84, 0.6581]], "relaxed_in": "r²SCAN+rVV10", "starting_structure": "a calculated one from the Alexandria database"}, "ground_state": {"method": "r²SCAN+rVV10", "program": "dft", "energy_above_hull_meV_per_atom": 0, "magnetic_order": "none"}, "notes_on_the_results": {"notes": ["The plasma frequency is 1.42 eV in the ab plane and 1.45 along c, with a root mean square of 1.43. On their own k-mesh, these sums have 0.18 states per eV and atom at the Fermi level.", "The resistivity times λ is 84.9 × 10⁻¹⁶ Ω m² in the ab plane and 78.4 along c, with a harmonic mean of 82.6.", "In this method it has few carriers, whose number rests on a slight overlap of the bands, so these figures are only rough."]}, "run_times": {"this_property": ["r²SCAN+rVV10 single point with band energies, 7 runs (15 atoms, 144 k-points): from 10 s (bands at 31 k-points) to 58 s (bands at 320 k-points) on 16 vCPUs, summing to 3.7 min.", "BoltzTraP2, band interpolation and Boltzmann transport, 4 runs (15 atoms, 4 bands): from 3 s (31 irreducible k-points) to 6 s (423 irreducible k-points) on 4 vCPUs (Intel Xeon), summing to 18 s.", "Together these used 60 vCPU-minutes."]}}